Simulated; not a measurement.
{"formula": "MnGa2MoO6", "space_group": "C2/c", "property": "refractive index and optical absorption", "method": {"name": "r²SCAN+U by independent particles, moved to HSE06's gap, without excitons, local fields, phonons or spin–orbit coupling", "program": "dft", "known_error": "We have no test on magnets, and in our tests on 54 other crystals with direct gaps over 1.2 eV, it missed the refractive index measured below the gap by 3% on average."}, "notes": ["In a magnet one shift for all transitions is crude, and those within an ion's own shell, which colour many such crystals, are missing.", "The onsets share the error of HSE06's gap. In our tests on 44 magnetic insulators of 3d metals, HSE06 missed the measured gap, mostly an edge of absorption, by 0.7 eV on average, and was usually too wide.", "Coordinates of k are in the reciprocal axes of the conventional cell.", "The remaining notes are on the crystal's structure and ground state.", "The gap in r²SCAN+U may be too narrow, but a U on Mo or W can also open a gap in a crystal that is really a metal.", "r²SCAN+U can choose the wrong magnetic order, or give one to a crystal that really has none."], "caution": "Some of these results are doubtful; see the notes after them.", "values": {"refractive_index_at_long_wavelengths": 2.07, "electronic_permittivity": 4.28, "refractive_index_at_589_nm": 2.26, "refractive_index_at_589_nm_by_polarisation": {"along b": 2.08, "at 28° from a": 2.12, "at 37° from c": 2.56}, "birefringence_at_long_wavelengths": 0.188, "birefringence_at_589_nm": 0.487, "abbe_number": null, "onset_of_direct_absorption_at_1_per_μm_eV": 2.03, "onset_above_band_gap_eV": 0.08, "onset_of_direct_absorption_at_10_per_μm_eV": 3.81, "direct_absorption_at_589_nm_per_μm": 2.1, "efficiency_of_an_ideal_solar_cell_0.5_μm_thick_by_direct_absorption_percent": 14.8}, "structure": {"cell": {"a": 9.718, "b": 9.221, "c": 5.307, "beta": 99.38}, "sites": [["Mn", "4e", 0, 0.086, 0.25], ["Ga", "8f", 0.1902, 0.407, 0.3017], ["Mo", "4e", 0, 0.7288, 0.25], ["O", "8f", 0.1081, 0.2613, 0.0984], ["O", "8f", 0.118, 0.1021, 0.6354], ["O", "8f", 0.1359, 0.4219, 0.623]], "relaxed_in": "r²SCAN+U (U = 1.7 eV on Mn and 2.7 eV on Mo)", "starting_structure": "a calculated one from the Alexandria database"}, "ground_state": {"method": "r²SCAN+U", "program": "dft", "energy_above_hull_meV_per_atom": 56, "magnetic_order": "antiferromagnetic"}, "notes_on_the_results": {"notes": ["Every transition is moved up by 0.49 eV, which makes the least direct gap 1.96 eV, as in HSE06. That is also its band gap, to within 0.02 eV.", "The transition across r²SCAN+U's least direct gap, at a point near k = (0.59, 0, 0.01), is weak: its Kane energy 2|p|²/m is 0.01 eV, as a mean over polarisations. No transition at that point up to 3.0 eV higher has a mean Kane energy of 1 eV.", "Some polarisation reaches 1 per μm at 1.97 eV, and each has done so by 2.86 eV. But they don't all reach it at once until 3.23 eV.", "Up to 9 eV, the mean ε₂, smoothed, has peaks of 0.66 at 2.2 eV, 1.9 at 4.4 eV, 2.7 at 5.6 eV and 4.6 at 8.3 eV.", "Light of 589 nm lies above the direct gap, so the index there is the real part of a complex one, which we haven't tested and which can change fast with the wavelength. The mean index doesn't rise from 656 nm to 486, where it is 2.18 and 2.11, so it has no Abbe number.", "Sunlight (AM1.5G) offers 15.8 mA/cm² above the band gap of 1.95 eV, of which a film 500 nm thick on a mirror, with no reflection at its front, absorbs 9.8. With only the radiative loss of a perfect absorber with that gap, a film's efficiency would be 14.8%.", "HSE06 can hold up moments and open a false gap in a compound of a 4d or 5d metal that is really a metal, as many ruthenates and molybdates are.", "The remaining notes are on the crystal's structure and ground state.", "In rougher runs, whose k-points may differ, another magnetic order has nearly the lowest one's energy, and a gap in r²SCAN+U that is about 0.4 eV narrower."]}, "run_times": {"this_property": ["HSE06 single point with band energies (20 atoms, 36 k-points, bands at 7 k-points, spin-polarised): 1.9 min on 16 vCPUs (AMD EPYC).", "r²SCAN+U single point with independent-particle optics, 2 runs (20 atoms, 180 k-points, spin-polarised): 93 s (1 k-point for the optics, 46 empty bands) and 24 min (74 empty bands) on 16 vCPUs (AMD EPYC).", "Together these used 7.3 vCPU-hours."]}}